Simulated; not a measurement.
{"formula": "Mo2TeSe3", "space_group": "P3m1", "property": "piezoelectric response", "method": {"name": "r²SCAN+rVV10, from the Berry phases and stresses of strained cells, the Born charges and the vibrations at Γ, at 0 K, with the response to a field in r²SCAN", "program": "dft", "known_error": "In our tests of r²SCAN on three crystals like wurtzite, d₃₃ was 2 to 20% from the measured one, and a soft crystal's coefficients, or those whose electrons' and atoms' parts largely cancel, can be much further off."}, "notes": ["The coefficients are the independent ones of one domain, in Voigt's notation, with x along a and y in the plane of a and b. e is for a held strain, and d for a free crystal. Both change sign in the inverted crystal.", "The values leave out spin–orbit coupling.", "The remaining notes are on the crystal's structure and ground state.", "Without spin–orbit coupling, a narrow gap in r²SCAN+rVV10 of a compound of Sb, Te, Hg or Tl can be too wide as well as too narrow."], "caution": "Some of these results are doubtful; see the notes after them.", "values": {"largest_longitudinal_e_C_per_m2": 0.16, "largest_longitudinal_d_pC_per_N": 3.4, "largest_shear_d_pC_per_N": 2.7, "size_of_hydrostatic_d_pC_per_N": 3.2, "largest_longitudinal_g_mV_m_per_N": 51.7, "largest_thickness_coupling_k2_percent": 0.8, "largest_shear_thickness_coupling_k2_percent": 0.4, "largest_clamped_film_e31f_C_per_m2": 0.05, "largest_harvesting_figure_GPa": 0.02, "e_C_per_m2": {"e15": -0.03, "e22": 0.04, "e31": -0.02, "e33": -0.16}, "d_pC_per_N": {"d15": -1.9, "d22": 0.3, "d31": 0.1, "d33": -3.4}, "elastic_constants_GPa": {"C11": 170, "C12": 41.1, "C13": 11.7, "C33": 47.7, "C44": 16.0, "C14": 0.0}}, "structure": {"cell": {"a": 3.362, "c": 13.361}, "sites": [["Mo", "1a", 0, 0, 0], ["Mo", "1b", "1/3", "2/3", 0.4839], ["Te", "1a", 0, 0, 0.6244], ["Se", "1a", 0, 0, 0.3624], ["Se", "1b", "1/3", "2/3", 0.1228], ["Se", "1b", "1/3", "2/3", 0.8774]], "relaxed_in": "r²SCAN+rVV10", "starting_structure": "a calculated one from the Materials Project"}, "ground_state": {"method": "r²SCAN+rVV10", "program": "dft", "energy_above_hull_meV_per_atom": 21, "magnetic_order": "none"}, "notes_on_the_results": {"notes": ["The longitudinal e is largest in size along c, at −0.16 C/m². Of that, −0.05 comes from the electrons with the atoms held, and −0.11 from the atoms' shifts, to which the vibration at 204 cm⁻¹ (51% Te and 43% Se, by kinetic energy) gives −0.09.", "A plate's most nearly longitudinal thickness vibration has a coupling k² of up to 0.8%, with the plate's normal along c. Along it, the static permittivity with the cell held is 7.4, and the stiffness against stretching is 48 GPa. A shear thickness vibration's k² is up to 0.4%, with the normal along (x, y, z) = (0.00, 0.51, 0.86). Its motion is along (x, y, z) = (0.00, −0.47, 0.89), with an e of 0.11 C/m² in size and a stiffness at zero field of 33.0 GPa. The static permittivity along that normal is 10.2.", "In a film that its substrate holds in the plane, the transverse coefficient e₃₁,f, which is the charge on its faces for a stretch in the plane, is up to 0.05 C/m² in size, with the film's normal along (x, y, z) = (0.00, −1.00, 0.03). The harvesting figure e₃₁,f²/ε is under 0.1 GPa.", "In size, the largest longitudinal d is 3.4 pC/N, along c. The largest voltage coefficient g of a plate with electrodes on its faces, which is d over the free crystal's permittivity, both along its normal, is 51.7 mV m/N, along c. The largest shear coefficient of any cut is 2.7 pC/N in size, with the field along (x, y, z) = (0.00, 0.74, 0.68), and the shear in a plane that contains the field. The hydrostatic coefficient, which is the polarisation that an equal pressure on all sides gives, is 3.2 pC/N in size. For a field along the polar axis, in whichever sense gives the larger result, the least of the three principal strain coefficients is −0.1 pC/N. That is no further from zero than its error of 0.8 pC/N, so its sign isn't settled.", "The remaining notes are on the crystal's structure and ground state.", "Learned potentials relaxed some other structures of this formula and put them higher, and DFT didn't calculate them, so one may still be lower."]}, "run_times": {"this_property": ["r²SCAN+rVV10 finite-difference Γ-point phonons with their ground state (6 atoms, 225 k-points): 2.1 min on 4 vCPUs (Intel Xeon 6975P-C).", "r²SCAN DFPT permittivity and Born charges with their ground state (6 atoms, 225 k-points, further k-points of its own for the field's response): 70 s on 4 vCPUs (Intel Xeon 6975P-C).", "r²SCAN+rVV10 single point with Berry-phase polarisation, 5 runs (6 atoms, 300 k-points): 30 to 92 s each on 4 vCPUs, summing to 5.5 min.", "Together these used 35 vCPU-minutes."]}}